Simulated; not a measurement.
{"formula": "La2Se3", "space_group": "Pnma", "property": "electric field gradients and quadrupole couplings", "method": {"name": "r²SCAN+rVV10", "program": "dft", "known_error": "In our tests on 74 crystals, 83 quadrupole couplings of various elements lay typically 10% from the measured ones, and within 25% four times in five, though small ones can be far off."}, "notes": ["The gradients are for atoms at rest. Vzz is the tensor's principal value of largest size. A coupling is the size of eQVzz/h, for the isotope's tabulated quadrupole moment Q (Stone, IAEA, INDC(NDS)-0833, 2021). A site's number counts its element's sites in the structure's order."], "caution": "The crystal's structure or ground state is in some doubt; see the notes after the results.", "values": {"sites": {"La1": {"Vzz_1e21_V_per_m2": 5.17, "asymmetry": 0.38, "Vzz_axis": "along b", "isotope": "139La", "quadrupole_coupling_size_MHz": 25.8, "highest_NQR_line_MHz": 5.44}, "La2": {"Vzz_1e21_V_per_m2": -3.97, "asymmetry": 0.55, "Vzz_axis": "along b", "isotope": "139La", "quadrupole_coupling_size_MHz": 19.8, "highest_NQR_line_MHz": 4.1}, "Se1": {"Vzz_1e21_V_per_m2": -5.25, "asymmetry": 0.54}, "Se2": {"Vzz_1e21_V_per_m2": 4.87, "asymmetry": 0.32}, "Se3": {"Vzz_1e21_V_per_m2": -3.91, "asymmetry": 0.25}}}, "structure": {"cell": {"a": 11.632, "b": 4.265, "c": 11.305}, "sites": [["La", "4c", 0.0091, 0.25, 0.1862], ["La", "4c", 0.1917, 0.25, 0.5059], ["Se", "4c", 0.1213, 0.25, 0.9439], ["Se", "4c", 0.2709, 0.25, 0.2016], ["Se", "4c", 0.4526, 0.25, 0.8738]], "relaxed_in": "r²SCAN+rVV10", "starting_structure": "a calculated one from the Alexandria database"}, "ground_state": {"method": "r²SCAN+rVV10", "program": "dft", "energy_above_hull_meV_per_atom": 0, "magnetic_order": "none"}, "notes_on_the_results": {"notes": ["The remaining notes are on the crystal's structure and ground state.", "Learned potentials relaxed some other structures of this formula and put them higher, and DFT didn't calculate them, so one may still be lower.", "At its size, the gap in r²SCAN+rVV10 is typically 20 to 40% too narrow, by our tests, and can be under half the real one."]}, "run_times": {"this_property": ["r²SCAN+rVV10 single point with electric field gradients (20 atoms, 84 k-points): 17 s on 16 vCPUs (AMD EPYC)."]}}